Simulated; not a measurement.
{"formula": "La3NiAlS7", "space_group": "P6_3", "property": "a calculation that gave no result", "of": {"calculation": "a search for hops corrected by DFT", "settings": {"ion": "Ni", "by": "interstitial", "directions": 1}}, "method": {"name": "a search for hops corrected by DFT, for the crystal as relaxed in r²SCAN", "program": "UPET 0.3.1, and the DFT code"}, "notes": ["The remaining notes are on the crystal's structure and ground state.", "r²SCAN can choose the wrong magnetic order, or give one to a crystal that really has none."], "caution": "The crystal's structure or ground state is in some doubt; see the notes after the results.", "structure": {"cell": {"a": 10.134, "c": 6.13}, "sites": [["La", "6c", 0.1439, 0.3736, 0], ["Ni", "2a", 0, 0, 0.3053], ["Al", "2b", "1/3", "2/3", 0.4229], ["S", "2b", "1/3", "2/3", 0.7846], ["S", "6c", 0.0875, 0.2227, 0.5644], ["S", "6c", 0.0999, 0.579, 0.2793]], "relaxed_in": "r²SCAN", "starting_structure": "a calculated one from the Materials Project"}, "ground_state": {"method": "r²SCAN", "program": "dft", "energy_above_hull_meV_per_atom": 0, "magnetic_order": "antiferromagnetic"}, "notes_on_the_results": {"notes": ["No barrier is given for interstitial Ni, since DFT didn't settle the saddle in 10 steps from the learned potential's structure. The search ran in the learned potential PET-OMat, in a supercell of 48 atoms that repeats every 10.1 Å, with the crystal's lattice held. The interstitial is made by adding Ni²⁺, against a uniform background charge. As the potential relaxes it in this supercell, without DFT, the interstitial can rest in several forms. Form A is spread out, with 3 Ni atoms off their sites in place of 2, whose sites span 3.06 Å. Form B, which is 0.04 eV higher, is at (0.63, 0.04, 0.03), with 3 S at 2.17 to 2.22 Å, 1 Al at 2.87 Å and 2 La at 2.87 to 3.23 Å. Form C, which is 0.19 eV higher, is at (0.47, 0.12, 0.13), with 4 S at 2.29 to 2.34 Å and 1 Al at 2.54 Å. Form D, which is 0.25 eV higher, is at (0.55, 0.11, 0.13), with 3 S at 2.20 Å and 1 Al at 2.43 Å. Form E is 0.39 eV higher, F is 0.53 eV higher and G is 0.72 eV higher. In r²SCAN, form B is the lowest, and form A is 1.14 eV higher. Energies are counted from the interstitial's lowest form, and the potential's values, in the same supercell, are in brackets. Those values, all of the potential's other figures below and the lengths of the hops come from structures that the potential relaxed and DFT didn't. The potential's figures are counted from its own lowest form, which it puts 0.04 eV below the one that is lowest in r²SCAN. The interstitial's hop calculated in r²SCAN is one from form A to form A, in which 4 atoms move together, by 0.96, 0.96, 0.87 and 0.85 Å, with its saddle at 2.02 eV (0.12). DFT's steps broke off before they had settled the saddle at 2.02 eV, so that energy is only the last step's, and is no result. The potential's own energies, on structures that it relaxed and DFT didn't, give 0.12 eV in this supercell. Taken as they stand, DFT's give a path along c at 2.02 eV. That figure comes from a run that broke down, so it is no result. For such a defect a potential can be much farther from DFT than for a simple ion in a salt. In the supercell the potential has 0.13 eV for the saddle that limits its own easiest path, and on the same structures, with no atom moved, a second potential, MACE-MPA-0, has 0.25 eV.", "The remaining notes are on the crystal's structure and ground state.", "Without a U, the gap in r²SCAN of a compound with moments on an open d shell can be several times too narrow."]}, "run_times": {"this_calculation": ["The learned potential PET-OMat, relaxations and nudged elastic bands for an interstitial's hops, then single points of the smaller cell in MACE-MPA-0 (49 atoms, at least 25 paths, minima and saddles relaxed again with 289 atoms): 38 min on 16 vCPUs (AMD EPYC).", "The learned potential PET-OMat, finite-difference Hessian to precondition DFT's steps, 3 runs (49 atoms): 34 to 40 s each on 4 vCPUs (AMD EPYC), summing to 1.8 min.", "r²SCAN single point, 25 runs (49 atoms, 1 k-point, spin-polarised, charged cell): 25 to 64 s each on 4 vCPUs (AMD EPYC), summing to 18 min.", "Together these used 11 vCPU-hours."]}}